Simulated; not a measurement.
{"formula": "Li6SeO6", "space_group": "R-3", "property": "band gap", "method": {"name": "HSE06, without phonons or spin–orbit coupling, but for the values that name the coupling", "program": "dft", "known_error": "In our tests on crystals other than halides to which it gave 4 to 6 eV, HSE06 missed 14 measured band gaps by 0.4 eV on average, nearly always too narrow, and 28 edges of absorption by as much, either way."}, "notes": ["HSE06's band edges were sought on its k-mesh, at points where the ground state's bands lie at or near their edges, and where its own levels pointed to a narrower gap. So a place that symmetry doesn't fix is usually taken from those bands, and is only rough.", "Coordinates of k are in the reciprocal axes of the conventional cell."], "values": {"band_gap_eV": 4.39, "gap_type": "indirect", "valence_top_at": "near k = (0.22, 0.67, 0.02)", "conduction_bottom_at": "Γ", "least_direct_gap_eV": 4.89, "least_direct_gap_at": "near k = (0.06, 0.02, 0)", "band_gap_with_spin_orbit_eV": 4.39}, "structure": {"cell": {"a": 7.72, "c": 6.659}, "sites": [["Li", "18f", 0.0475, 0.2636, 0.6801], ["Se", "3a", 0, 0, 0], ["O", "18f", 0.0526, 0.2119, 0.1592]], "relaxed_in": "r²SCAN", "starting_structure": "a calculated one, made by putting other elements into a structure from the Materials Project or the Crystallography Open Database and relaxing it with the learned potential PET-OMat"}, "ground_state": {"method": "r²SCAN", "program": "dft", "energy_above_hull_meV_per_atom": 4, "band_gap_eV": 3.15, "magnetic_order": "none"}, "notes_on_the_results": {"notes": ["Spin–orbit coupling doesn't change the gap in r²SCAN on this structure, and so is taken not to change HSE06's."]}, "run_times": {"this_property": ["HSE06 single point with band energies (13 atoms, 54 k-points, bands at 4 k-points): 10 s on 16 vCPUs (Intel Xeon).", "r²SCAN+SOC single point with band energies (13 atoms, 100 k-points, with a search for the band edges over many further k-points): 14 s on 16 vCPUs (Intel Xeon).", "Together these used 6.4 vCPU-minutes.", "Of these, the runs added for a study of the band edges with spin–orbit coupling (methods run: r²SCAN+SOC) used 3.7 vCPU-minutes.", "A calculation may also rest on runs that weren't added for it."]}}